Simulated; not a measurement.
{"formula": "KLaTiO4", "space_group": "P4/nmm", "property": "refractive index and optical absorption", "method": {"name": "r²SCAN by independent particles, moved to HSE06's gap, without excitons, local fields, phonons or spin–orbit coupling", "program": "dft", "known_error": "In our tests on 54 crystals with direct gaps over 1.2 eV, it missed the refractive index measured below the gap by 3% on average, while Abbe numbers were about a quarter too high, and absorption near the edge was often only half the measured."}, "notes": ["r²SCAN misplaces the f levels of La, so the transitions from or to them are unreliable.", "The onsets share the error of HSE06's gap. In our tests on 35 oxides of early transition metals to which it gave over 4 eV, HSE06's gap was always wider than the measured one, mostly an edge of absorption, by 1.0 eV on average.", "The remaining notes are on the crystal's structure and ground state.", "The gap in r²SCAN is typically 20 to 30% too narrow, by our tests."], "values": {"refractive_index_at_long_wavelengths": 2.0, "electronic_permittivity": 4.01, "refractive_index_at_589_nm": 2.05, "refractive_index_at_589_nm_by_polarisation": {"across c": 2.02, "along c": 2.09}, "birefringence_at_long_wavelengths": 0.066, "birefringence_at_589_nm": 0.065, "abbe_number": 32, "onset_of_direct_absorption_at_1_per_μm_eV": 4.33, "onset_above_band_gap_eV": 0.2, "onset_of_direct_absorption_at_10_per_μm_eV": 5.37, "direct_absorption_at_589_nm_per_μm": 0, "efficiency_of_an_ideal_solar_cell_0.5_μm_thick_by_direct_absorption_percent": 0.0}, "structure": {"origin_choice": 2, "cell": {"a": 3.834, "c": 13.51}, "sites": [["K", "2c", 0.25, 0.25, 0.0928], ["La", "2c", 0.25, 0.25, 0.3947], ["Ti", "2c", 0.25, 0.25, 0.7592], ["O", "2c", 0.25, 0.25, 0.5688], ["O", "2c", 0.25, 0.25, 0.888], ["O", "4f", 0.75, 0.25, 0.2718]], "relaxed_in": "r²SCAN", "starting_structure": "a measured one from the Crystallography Open Database"}, "ground_state": {"method": "r²SCAN", "program": "dft", "energy_above_hull_meV_per_atom": 0, "magnetic_order": "none"}, "notes_on_the_results": {"notes": ["Every transition is moved up by 1.24 eV, which makes the least direct gap 4.25 eV, as in HSE06. The band gap in HSE06 is 4.12 eV, and without phonons nothing is absorbed between the two.", "The transition across r²SCAN's least direct gap, at Γ, is forbidden or nearly so: its Kane energy 2|p|²/m is under 0.01 eV. The first transition at that point whose mean Kane energy is 1 eV or more lies 0.16 eV higher.", "Some polarisation reaches 1 per μm at 4.29 eV, and at 5.50 eV all of them do, a spread of 1.21 eV. By axis, it is first reached at 4.29 eV across c and 5.50 eV along c.", "Up to 11 eV, the mean ε₂, smoothed, has peaks of 5.1 at 7.4 eV, 4.9 at 9.1 eV, 5.2 at 9.7 eV and 5.2 at 10.5 eV."]}, "run_times": {"this_property": ["HSE06 single point with band energies (14 atoms, 50 k-points, bands at 6 k-points): 20 s on 16 vCPUs (AMD EPYC).", "r²SCAN single point with independent-particle optics, 2 runs (14 atoms, 100 k-points): 13 s (1 k-point for the optics, 57 empty bands) and 2.9 min (77 empty bands) on 4 vCPUs (AMD EPYC).", "Together these used 18 vCPU-minutes."]}}